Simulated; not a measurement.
{"formula": "Sc3Ni2Ir", "space_group": "P4/mmm", "property": "optical response and colour of a metal", "method": {"name": "r²SCAN", "program": "dft", "known_error": "In our tests on 21 metals, its reflectance near 633 nm missed the measured one by 4 percentage points in the median, but by 19 to 28 in copper, TiN and AuAl₂, and in an earlier test by 38 in VN."}, "notes": ["The spectrum is that of independent particles, without local fields or spin–orbit coupling. The free electrons' damping isn't calculated, but taken as 0.1 eV. The transitions between bands are smeared by 0.1 eV, and their lifetimes, which would smooth peaks and dips, are left out.", "A reflectance is a flat surface's at normal incidence, and the colour is that of its mirror reflection in daylight. They and ε are means over polarisations. The film is free-standing and has that mean ε, and the sunlight is AM1.5G. The sphere is far smaller than the wavelength, and a value for a range is a mean over photon energy. The dip is the lowest clear local minimum from 390 to 750 nm, and its place is only rough.", "The lowest plasmon is taken as the first energy at which ε₁ rises through zero with an ε₂ under 2, or under 5 if that zero is sharp. The strongest peak of energy loss can lie far higher. Over 8 eV ε₁ often grazes zero, so the plasmon can be many eV wide, and another zero could have counted. Its energy hasn't been tested against measurement."], "caution": "The crystal's structure or ground state is in some doubt; see the notes after the results.", "structure": {"cell": {"a": 3.152, "c": 9.627}, "sites": [["Sc", "1a", 0, 0, 0], ["Sc", "2g", 0, 0, 0.3284], ["Ni", "2h", 0.5, 0.5, 0.1629], ["Ir", "1d", 0.5, 0.5, 0.5]], "relaxed_in": "r²SCAN", "starting_structure": "a calculated one from the Alexandria database"}, "values": {"unscreened_plasma_energy_of_free_electrons_eV": 5.43, "least_unscreened_plasma_energy_over_polarisations_eV": 4.98, "polarisation_of_plasmon_and_onset": "along c", "lowest_plasmon_eV": 13.26, "interband_onset_eV": null, "reflectance_percent": {"450 nm": 34, "550 nm": 36, "633 nm": 49, "650 nm": 52}, "permittivity_at_633_nm": {"ε1": -3.3, "ε2": 8.7}, "dip_in_reflectance": {"wavelength_nm": 500, "reflectance_percent": 33}, "interband_ε2": {"0.5 eV": 37, "0.75 eV": 44, "1 eV": 31, "1.25 eV": 19, "1.5 eV": 13, "2 eV": 8.1, "3 eV": 10, "5 eV": 13}, "plasmonic_quality_−ε1/ε2_at_633_nm": 0.37, "colour_CIELAB": {"L*": 68, "a*": 9, "b*": 5, "C*": 11}, "sunlight_absorbed_by_an_opaque_piece_percent": 41, "daylight_through_a_10_nm_film_percent": 47, "width_of_hyperbolic_range_eV": 0.0, "absorption_of_a_small_sphere_in_water_um2_per_um3": {"400 to 700 nm": 20, "700 to 1350 nm": 6.7}, "mean_interband_ε2_from_800_to_2500_nm": 29}, "ground_state": {"method": "r²SCAN", "program": "dft", "energy_above_hull_meV_per_atom": 18, "magnetic_order": "none"}, "notes_on_the_results": {"notes": ["The free electrons' plasma energy is 5.43 eV (5.0 across c and 6.2 along c). The plasmon is given for light polarised along c, where the crystal conducts best. That polarisation's ε₁ first rises through zero at 2.06 eV, but with an ε₂ of 6.8 that is too damped to count as a plasmon. The lowest zero that is sharp, or has little loss, is the plasmon at 13.26 eV.", "Up to 8 eV, the mean ε₂ of the transitions between bands has a local peak of 15 at 3.8 eV. For light polarised along c, the ε₂ of the transitions between bands is already over 1 at 0.3 eV, the lowest energy that is looked at, so no onset is given. A clear window, in which it stays under 1 just above the plasmon, is looked for only where the plasmon lies under 5 eV.", "At 633 nm, by axis, ε is −4.0 + 9.8i across c and −1.7 + 6.6i along c. Depending on the polarisation, it reflects 52% across c and 42% along c, a contrast of 10 points.", "Between 0.5 and 5 eV, a small sphere of it in water absorbs with its most prominent peak at 2.09 eV, where its cross-section for each volume is 25 μm² per μm³ and ε is −2.2 + 8.7i for the polarisation that absorbs most. By 5 eV that cross-section has risen further, to 41. The sphere's plasmon needs ε₁ near −3.5 and a small ε₂.", "From 4.34 eV to 4.81 eV, ε₁ is negative for one polarisation and positive for another, and that is the widest of several such stretches. But to count as hyperbolic it has to be larger in size than ε₂ in both, and no such range is 0.05 eV wide. Within that stretch it comes nearest at 4.72 eV, where ε is −0.91 + 13i across c and 1.0 + 14i along c.", "The remaining notes are on the crystal's structure and ground state.", "Another structure of this formula, one from Alexandria in space group P-3m1, lies 15 meV per atom below the crystal."]}, "run_times": {"this_property": ["r²SCAN single point with independent-particle optics (6 atoms, 588 k-points, 147-point k-mesh for the optics, 105 bands, k·p interpolation between the k-points): 59 s on 4 vCPUs (Intel Xeon)."]}}